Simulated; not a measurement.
{"formula": "NiPd5Au4", "space_group": "P4/mmm", "property": "magnetic moments under pressure", "method": {"name": "r²SCAN, from cells of slightly less and more volume with the shape and atoms relaxed, at 0 K", "program": "dft", "known_error": "In our tests of r²SCAN on three strongly magnetic metals, the net moment's fall with pressure was within 12% of the measured one in two of them, but three times too small in YFe₂, and in 29 crystals whose d ln m/d ln V was 1 or more, another meta-GGA found no magnetic order in half, and typically differed by a factor of two in the rest."}, "notes": ["The values leave out spin–orbit coupling.", "The remaining notes are on the crystal's structure and ground state.", "r²SCAN can give a metal moments that are too large, or that the real one lacks, and can choose the wrong order."], "caution": "Some of these results are doubtful; see the notes after them.", "values": {"log_moment_slope_with_log_volume": 0.38, "hydrostatic_bulk_modulus_GPa": 172}, "structure": {"cell": {"a": 2.843, "c": 19.211}, "sites": [["Ni", "1a", 0, 0, 0], ["Pd", "1d", 0.5, 0.5, 0.5], ["Pd", "2h", 0.5, 0.5, 0.0823], ["Pd", "2h", 0.5, 0.5, 0.2919], ["Au", "2g", 0, 0, 0.1881], ["Au", "2g", 0, 0, 0.396]], "relaxed_in": "r²SCAN", "starting_structure": "a calculated one from the Alexandria database"}, "ground_state": {"method": "r²SCAN", "program": "dft", "energy_above_hull_meV_per_atom": 16, "magnetic_order": "antiferromagnetic", "kind_of_order_is_decided_in_this_method": false}, "notes_on_the_results": {"notes": ["With 2% less and more volume (steps of 0.02 in ln V), and the shape and atoms relaxed, in the same magnetic order, the pressure changes by +3.63 and −3.25 GPa, which is a bulk modulus of 172 GPa. Each 1% of volume changes a by 0.35% and c by 0.29%.", "The integral of the spin density's size, which is 0.18 μB per atom, changes by −0.79% when squeezed and by +0.74% when stretched, so d ln m/d ln V is 0.38.", "Its elastic constants didn't settle whether the structure is mechanically stable, and these results are for it with its symmetry kept.", "The remaining notes are on the crystal's structure and ground state.", "The magnetic order is undecided, since the lowest states are too close to rank with confidence."]}, "run_times": {"this_property": ["r²SCAN relaxation in a fixed cell, 7 runs (20 atoms, 288 k-points, spin-polarised): from 27 s (1 step) to 91 s (3 steps) on 16 vCPUs, summing to 6.3 min."]}}